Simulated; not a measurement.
{"formula": "Ti4WIr3", "space_group": "P4/mmm", "property": "relaxed structure and formation energy", "method": {"name": "r²SCAN", "program": "dft", "known_error": "On alloys and other crystals with few anions or none in our tests, it missed measured formation enthalpies by 0.05 eV per atom and volumes by 1.5% on average. Its competing phases and elements may have used any of our builds. Put on one zero, their energies agreed within 0.13 meV per atom in nine of ten, but about one magnetic run in fifty ended in another state."}, "notes": ["A learned potential took the relaxation's first steps, and DFT finished it. No distortion of lower symmetry was looked for, except any that an order of spins or orbitals brings, so the crystal may be unstable against one.", "The values with spin–orbit coupling rest on a further run, with no atom moved. All the others leave it out.", "The hull is built from a list of measured and predicted phases of these elements, in the same method. Most of those were relaxed by a learned potential and then loosely by DFT, which in a few left the potential's cell as it was.", "In our tests the cohesive energies of 22 transition metals missed by 0.4 eV per atom on average, and a compound carries its elements' errors in proportion.", "The states at the Fermi level are averaged over about 0.1 eV.", "A label such as Ti1 counts that element's sites, in the structure's order.", "The formation energy is relative to ω-Ti (lower in r²SCAN than its usual form), bcc W and fcc Ir."], "values": {"formation_energy_eV_per_atom": -0.724, "energy_above_hull_meV_per_atom": 74, "cohesive_energy_eV_per_atom": 6.73, "band_gap_eV": 0.0, "states_at_fermi_level_per_eV_per_atom": 0.79, "unenhanced_sommerfeld_coefficient_mJ_per_K2_per_mol_of_atoms": 1.87, "density_g_per_cm3": 13.08, "volume_Å3_per_atom": 15.1, "magnetic_order": "none", "formation_energy_with_spin_orbit_eV_per_atom": -0.716, "band_gap_with_spin_orbit_eV": 0.0, "states_at_fermi_level_with_spin_orbit_per_eV_per_atom": 0.77, "dimensions_of_bonding": 3, "is_polar": false, "nearest_neighbours_Å": {"Ti–Ir": 2.65, "Ti–W": 2.69}, "neighbours": {"Ti1": "4 W at 2.69 Å, 4 Ir at 2.75 Å and 6 Ti (1 at 3.05, 1 at 3.08 and 4 at 3.14 Å)", "Ti2": "8 Ir (4 at 2.65 and 4 at 2.70 Å) and 6 Ti (1 at 3.07, 1 at 3.08 and 4 at 3.14 Å)", "W": "8 Ti at 2.69 Å, 4 W at 3.14 Å and 2 Ir at 3.15 Å", "Ir1": "8 Ti at 2.70 Å and 6 Ir (2 at 2.99 and 4 at 3.14 Å)", "Ir2": "8 Ti (4 at 2.65 and 4 at 2.75 Å), 5 Ir (1 at 2.99 and 4 at 3.14 Å) and 1 W at 3.15 Å"}, "lowest_mixture_of_other_formulas": [{"formula": "Ti3WIr2", "space_group": "Cmmm", "share_of_atoms": 0.75, "formation_energy_eV_per_atom": -0.736, "structure_is_by_analogy": true}, {"formula": "TiIr", "space_group": "Cmmm", "share_of_atoms": 0.25, "formation_energy_eV_per_atom": -0.957, "structure_is_from": "OQMD"}], "energy_above_that_mixture_meV_per_atom": 67}, "structure": {"cell": {"a": 3.137, "c": 12.281}, "sites": [["Ti", "2g", 0, 0, 0.124], ["Ti", "2g", 0, 0, 0.3751], ["W", "1c", 0.5, 0.5, 0], ["Ir", "1d", 0.5, 0.5, 0.5], ["Ir", "2h", 0.5, 0.5, 0.2564]], "relaxed_in": "r²SCAN", "before_relaxation": {"source": "a guess, made by putting other elements into a known structure and scaling its cell", "space_group": "P4/mmm", "cell": {"a": 3.17, "c": 12.286}, "sites": [["Ti", "2g", 0, 0, 0.1316], ["Ti", "2g", 0, 0, 0.378], ["W", "1c", 0.5, 0.5, 0], ["Ir", "1d", 0.5, 0.5, 0.5], ["Ir", "2h", 0.5, 0.5, 0.2632]]}}, "notes_on_the_results": {"notes": ["The crystal lies 74 meV per atom above another structure of this formula, one from Alexandria in space group I4/mmm. That structure has a formation energy of −0.798 eV per atom and 15.0 Å³ per atom, and is listed with 8 atoms in its primitive cell. On its own mesh of k-points, that structure's gap is zero in r²SCAN.", "No lower state came from starting with parallel or opposed spins."]}, "run_times": {"relaxation_and_ground_state": ["The learned potential PET-MAD, first guess at the structure, which DFT may not use (8 atoms): 14 s on 4 vCPUs (Intel Xeon).", "r²SCAN single point, 10 runs: from 11 s (8 atoms, 256 k-points, light settings) to 40 s (16 atoms, 128 k-points, spin-polarised, light settings) on 4 vCPUs (Intel Xeon), summing to 3.8 min.", "r²SCAN single point (16 atoms, 128 k-points, spin-polarised, light settings): 9 s on 16 vCPUs (AMD EPYC).", "r²SCAN relaxation (8 atoms, 288 k-points, 5 steps): 23 s on 4 vCPUs (Intel Xeon).", "r²SCAN single point with band energies (8 atoms, 392 k-points, bands at 198 k-points): 42 s on 4 vCPUs (Intel Xeon).", "r²SCAN single point with density of states (8 atoms, 243 k-points, 1,944-point k-mesh for the density of states): 40 s on 4 vCPUs (Intel Xeon).", "r²SCAN+SOC single point with density of states (8 atoms, 243 k-points, 1,944-point k-mesh for the density of states): 33 s on 16 vCPUs (Intel Xeon).", "Together these used 34 vCPU-minutes."]}}